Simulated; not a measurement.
{"formula": "Cu3Nb2O8", "space_group": "P-1", "property": "phonon spectrum", "method": {"name": "harmonic phonons by finite displacements in r²SCAN", "program": "The DFT code for the forces and phonopy 4.13 for the interpolation, with our own scripts for the force constants and sums", "known_error": "In our tests of r²SCAN on magnetic insulators, mostly with a U, the highest optical frequency at Γ, without any longitudinal shift, was typically 1% from the measured one and at worst 35% (17 crystals), and the entropy, which lacks the spins' part, up to 22% too low (4)."}, "notes": ["The force constants are from frozen waves at 8 distinct wavevectors, on a superlattice that is at least 10 Å across.", "The LO–TO splitting is from Born charges and ε∞ found by perturbation theory with PBEsol+U, on the crystal as relaxed in PBEsol+U, with a U of 7 eV on Cu, so the longitudinal modes and the highest frequency are less sure than the rest.", "The optical frequencies at Γ are without the shift of the longitudinal modes.", "The sums over the modes are given whether or not the crystal survives to each temperature, and leave out anharmonicity, thermal expansion and the spins' part.", "An instability between the calculated wavevectors could be missed, as could a weak one to a uniform strain.", "The Debye temperature is that of a Debye spectrum with the same mean frequency, and can lie far from the usual one, which rests on the sound waves.", "Wavevectors q are in the reciprocal axes of the conventional cell.", "The remaining notes are on the crystal's structure and ground state.", "A crystal with this formula and space group has been made, but this one began from another, predicted structure, and needn't have the same arrangement of atoms.", "r²SCAN can choose the wrong magnetic order, or give one to a crystal that really has none."], "caution": "Some of these results are doubtful; see the notes after them.", "values": {"has_imaginary_modes": false, "highest_frequency_cm-1": 885, "optical_frequencies_at_gamma_cm-1": [66, 86, 118, 127, 128, 148, 162, 172, 177, 187, 219, 228, 259, 268, 275, 278, 301, 303, 339, 347, 376, 391, 416, 423, 458, 477, 527, 540, 601, 625, 640, 684, 730, 735, 832, 869], "highest_longitudinal_frequency_at_gamma_cm-1": 885, "frequencies_at_zone_boundary_cm-1": {"q = (1/2, 1/2, 0)": [17, 68, 90, 103, 114, 122, 131, 139, 154, 158, 173, 200, 202, 221, 227, 238, 240, 266, 296, 312, 316, 330, 337, 381, 399, 415, 435, 466, 468, 510, 549, 628, 650, 668, 700, 732, 759, 845, 857], "q = (0, 0, 1/2)": [27, 67, 71, 83, 90, 111, 111, 135, 148, 148, 188, 191, 192, 232, 237, 243, 247, 273, 280, 288, 305, 342, 350, 382, 392, 415, 429, 471, 472, 519, 565, 597, 625, 685, 722, 726, 753, 857, 867], "q = (0, 1/2, 0)": [36, 75, 91, 104, 106, 124, 131, 139, 143, 152, 159, 183, 212, 218, 221, 234, 297, 299, 309, 310, 329, 330, 333, 379, 392, 397, 433, 460, 501, 521, 547, 608, 621, 642, 688, 692, 802, 849, 878], "q = (1/2, 0, 0)": [36, 74, 75, 97, 98, 121, 121, 147, 154, 161, 167, 174, 195, 209, 213, 238, 251, 265, 283, 309, 318, 322, 336, 365, 394, 401, 436, 468, 500, 527, 534, 626, 636, 674, 675, 733, 789, 857, 868], "q = (1/2, 1/2, 1/2)": [49, 68, 88, 102, 110, 125, 127, 139, 150, 175, 183, 189, 200, 231, 234, 241, 265, 270, 284, 289, 300, 333, 336, 382, 395, 427, 431, 456, 471, 519, 540, 608, 655, 665, 720, 735, 741, 850, 864], "q = (1/2, 0, 1/2)": [61, 79, 88, 95, 115, 116, 129, 131, 136, 162, 166, 187, 190, 213, 231, 247, 250, 258, 280, 295, 320, 320, 345, 363, 379, 395, 440, 480, 486, 528, 540, 644, 647, 650, 676, 724, 804, 851, 870], "q = (0, 1/2, 1/2)": [65, 82, 93, 99, 106, 130, 135, 145, 160, 166, 169, 186, 192, 221, 233, 240, 258, 280, 300, 318, 336, 337, 347, 370, 372, 411, 437, 467, 472, 534, 552, 594, 622, 649, 658, 733, 813, 857, 858]}, "dispersion_cm-1": {"(ζ, 0, 0)": {"ζ = 0": [0, 0, 0, 69, 86, 118, 127, 128, 154, 162, 172, 177, 190, 219, 236, 259, 275, 278, 278, 301, 303, 342, 347, 380, 391, 416, 426, 458, 484, 527, 542, 625, 634, 679, 684, 730, 758, 869, 880], "ζ = 1/4*": [30, 46, 79, 86, 100, 112, 123, 138, 139, 154, 163, 179, 192, 214, 233, 252, 258, 269, 283, 304, 310, 334, 352, 362, 393, 407, 434, 465, 492, 526, 537, 624, 636, 676, 681, 731, 773, 863, 875], "ζ = 1/2": [36, 74, 75, 97, 98, 121, 121, 147, 154, 161, 167, 174, 195, 209, 213, 238, 251, 265, 283, 309, 318, 322, 336, 365, 394, 401, 436, 468, 500, 527, 534, 626, 636, 674, 675, 733, 789, 857, 868]}, "(0, ζ, 0)": {"ζ = 0": [0, 0, 0, 67, 86, 118, 127, 128, 158, 162, 172, 187, 196, 219, 252, 259, 275, 278, 292, 301, 309, 344, 347, 382, 391, 416, 429, 458, 503, 527, 554, 603, 625, 640, 684, 730, 770, 865, 869], "ζ = 1/4*": [29, 53, 70, 82, 90, 122, 135, 143, 147, 154, 158, 186, 208, 223, 233, 245, 277, 295, 300, 306, 320, 335, 343, 380, 390, 410, 429, 458, 503, 525, 550, 605, 623, 641, 684, 711, 788, 859, 871], "ζ = 1/2": [36, 75, 91, 104, 106, 124, 131, 139, 143, 152, 159, 183, 212, 218, 221, 234, 297, 299, 309, 310, 329, 330, 333, 379, 392, 397, 433, 460, 501, 521, 547, 608, 621, 642, 688, 692, 802, 849, 878]}, "(0, 0, ζ)": {"ζ = 0": [0, 0, 0, 69, 86, 118, 127, 129, 148, 162, 172, 178, 187, 219, 238, 259, 275, 278, 284, 301, 306, 341, 347, 380, 391, 416, 424, 458, 479, 527, 560, 601, 625, 684, 730, 735, 740, 844, 869], "ζ = 1/4*": [17, 37, 61, 77, 87, 109, 124, 136, 143, 150, 168, 193, 198, 221, 236, 254, 264, 274, 282, 297, 303, 341, 349, 381, 392, 415, 427, 461, 479, 523, 563, 599, 625, 684, 724, 733, 745, 850, 869], "ζ = 1/2": [27, 67, 71, 83, 90, 111, 111, 135, 148, 148, 188, 191, 192, 232, 237, 243, 247, 273, 280, 288, 305, 342, 350, 382, 392, 415, 429, 471, 472, 519, 565, 597, 625, 685, 722, 726, 753, 857, 867]}}, "density_of_states": {"bin_width_cm-1": 50, "percent_of_modes": [2, 9, 11, 10, 9, 8, 9, 6, 5, 5, 4, 1, 5, 4, 3, 2, 1, 4]}, "mean_frequency_cm-1": 356, "mean_frequency_by_element_cm-1": {"Cu": 202, "Nb": 258, "O": 439}, "debye_temperature_of_the_mean_frequency_K": 684, "widest_gap_cm-1": 26, "branch_groups": [{"branches": 27, "range_cm-1": [0, 442], "kinetic_energy_percent": {"O": 50, "Cu": 31, "Nb": 19}}, {"branches": 4, "range_cm-1": [453, 568], "kinetic_energy_percent": {"O": 86, "Cu": 12}}, {"branches": 6, "range_cm-1": [594, 813], "kinetic_energy_percent": {"O": 88, "Nb": 10}}, {"branches": 2, "range_cm-1": [832, 885], "kinetic_energy_percent": {"O": 92}}], "zero_point_energy_meV_per_atom": 66.3, "vibrational_free_energy_meV_per_atom": {"50 K": 66, "100 K": 64, "200 K": 53, "298 K": 35, "600 K": -56, "1000 K": -233}, "vibrational_entropy_J_per_K_mol_atoms": {"50 K": 1.9, "100 K": 6.0, "200 K": 14.3, "298 K": 21.2, "600 K": 36.1, "1000 K": 48.2}, "isochoric_heat_capacity_J_per_K_mol_atoms": {"50 K": 3.6, "100 K": 8.6, "200 K": 15.4, "298 K": 19.0, "600 K": 23.0, "1000 K": 24.2}, "isochoric_specific_heat_at_298_K_J_per_g_K": 0.49, "mean_on_site_force_constant_N_per_m": {"Cu": 217, "Nb": 586, "O": 230}, "rms_displacement_along_one_axis_at_298_K_Å": null, "rms_displacement_along_one_axis_at_0_K_Å": null, "rms_displacement_by_axis_at_298_K_Å": null}, "measured": ["Measured: highest zone-centre phonon 886 cm⁻¹ (powder, 295 K, Raman)."], "structure": {"cell": {"a": 5.714, "b": 5.289, "c": 6.477, "alpha": 79.1, "beta": 95.11, "gamma": 65.28}, "sites": [["Cu", "1a", 0, 0, 0], ["Cu", "2i", 0.2697, 0.154, 0.3383], ["Nb", "2i", 0.3623, 0.367, 0.8364], ["O", "2i", 0.0984, 0.6996, 0.6807], ["O", "2i", 0.2457, 0.1456, 0.0383], ["O", "2i", 0.314, 0.6083, 0.1068], ["O", "2i", 0.3866, 0.1655, 0.6195]], "relaxed_in": "r²SCAN", "starting_structure": "a calculated one from the Open Quantum Materials Database"}, "ground_state": {"method": "r²SCAN", "program": "dft", "energy_above_hull_meV_per_atom": 89, "magnetic_order": "antiferromagnetic"}, "notes_on_the_results": {"notes": ["No mode is imaginary at the wavevectors that were calculated. Between them the interpolation dips to 6i cm⁻¹ in a few modes, which is probably its own error.", "The zone's boundary is listed only where a wave doubles the cell. The softest mode there has 53% of its kinetic energy on Cu, 25% on O and 22% on Nb.", "The displacements are unsettled and may be far off, and the sums at 50 to 200 K are less sure than the rest, since they rest on the longest waves, which the interpolation makes too soft.", "The forces are those of its calculated antiferromagnetic order at 0 K.", "The dispersion's lines are in the reciprocal axes of the conventional cell, and run from Γ up to the wave that doubles the primitive cell. A point with * is interpolated, which is least sure for the lowest branches, and can make a real mode imaginary. At ζ = 0 the longitudinal modes have their shift for that direction. Here the interpolation may well make the lowest modes too soft.", "The remaining notes are on the crystal's structure and ground state.", "The crystal's relaxation moved far from the starting structure.", "Another structure of this formula, one from the Materials Project in space group P-1 too but with its atoms arranged differently, lies 60 meV per atom below the crystal.", "Without a U, the gap in r²SCAN of a compound with moments on an open d shell can be several times too narrow."]}, "run_times": {"this_property": ["r²SCAN single point, 190 runs (spin-polarised): from 19 s (26 atoms, 72 k-points) to 80 s (52 atoms, 36 k-points) on 16 vCPUs (AMD EPYC), summing to 2.5 h.", "PBEsol+U single point, 3 runs (26 atoms, spin-polarised): from 10 s (36 k-points) to 34 s (128 k-points) on 16 vCPUs (AMD EPYC), summing to 54 s.", "PBEsol+U search for the lowest filling of the orbitals (26 atoms, 8 k-points, spin-polarised, light settings): 35 s on 4 vCPUs (AMD EPYC).", "PBEsol+U relaxation, 2 runs (26 atoms, 36 k-points, spin-polarised): 13 s (2 steps) and 41 s (13 steps) on 16 vCPUs (AMD EPYC).", "PBEsol+U single point with band energies, 3 runs (26 atoms, 128 k-points, spin-polarised): from 30 s (bands at 30 k-points) to 48 s (bands at 101 k-points) on 16 vCPUs (AMD EPYC), summing to 1.9 min.", "PBEsol+U DFPT permittivity and Born charges with their ground state (26 atoms, 48 k-points, 64-point k-mesh for the field's response in a reduced basis, spin-polarised): 8.9 min on 16 vCPUs (AMD EPYC).", "phonopy, phonon spectrum and thermal properties from given force constants (13 atoms): 7 s on 4 vCPUs (AMD EPYC).", "phonopy, phonon density of states from given force constants (13 atoms): 4 s on 4 vCPUs (AMD EPYC).", "phonopy, phonon dispersion from given force constants (13 atoms): 2 s on 4 vCPUs (AMD EPYC).", "Together these used 43 vCPU-hours."]}}